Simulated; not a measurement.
{"formula": "RbMgPO4·6H2O", "space_group": "Pmn2_1", "property": "electronic permittivity and Born charges", "method": {"name": "HSE06 perturbation theory, with the ions held, on the structure from r²SCAN+rVV10", "program": "dft", "known_error": "In our tests of HSE06 on 19 crystals without moments, the electronic permittivity was typically 2% from the measured one, and at worst 35% too low, but no tested crystal was molecular or hydrogen-bonded."}, "notes": ["The indices and the reflectance, at normal incidence, hold well below the gap and above the vibrations, and the polarisability is by Clausius and Mossotti's relation. A single permittivity is a mean over directions, and the single index and the reflectance follow from the mean electronic permittivity. The principal indices are listed lowest first, and the birefringence is their spread.", "Tensors have x along a and y in the plane of a and b, and a Born tensor is that of the atom at its site's listed position, with a row for each direction of the field. An element's sites are numbered in the structure's order.", "The structure's stability wasn't tested in HSE06.", "The remaining notes are on the crystal's structure and ground state.", "The gap in r²SCAN+rVV10 is typically 20 to 30% too narrow, by our tests."], "structure": {"cell": {"a": 6.735, "b": 6.105, "c": 11.235}, "sites": [["Rb", "2a", 0, 0.1615, 0.0104], ["Mg", "2a", 0, 0.1063, 0.3579], ["H", "2a", 0, 0.6543, 0.3903], ["H", "2a", 0, 0.7641, 0.5201], ["H", "4b", 0.1188, 0.4864, 0.2376], ["H", "4b", 0.2032, 0.2897, 0.5456], ["H", "4b", 0.1762, 0.6922, 0.925], ["H", "4b", 0.1737, 0.9015, 0.7117], ["H", "4b", 0.2523, 0.8524, 0.2247], ["P", "2a", 0, 0.5194, 0.7218], ["O", "2a", 0, 0.421, 0.2774], ["O", "2a", 0, 0.5451, 0.8576], ["O", "2a", 0, 0.7483, 0.6616], ["O", "2a", 0, 0.7939, 0.4325], ["O", "4b", 0.1882, 0.3965, 0.6805], ["O", "4b", 0.2144, 0.0062, 0.2409], ["O", "4b", 0.2258, 0.2153, 0.4682]], "relaxed_in": "r²SCAN+rVV10", "starting_structure": "a measured one from the Crystallography Open Database"}, "values": {"electronic_permittivity": 2.22, "refractive_index": 1.49, "principal_refractive_indices": [1.486, 1.49, 1.491], "birefringence": 0.004, "reflectance_below_the_gap": 0.039, "electronic_polarisability_Å3_per_formula_unit": 15.9, "electronic_permittivity_tensor": [[2.21, 0, 0], [0, 2.22, 0], [0, 0, 2.22]], "born_charges_e": [{"site": "Rb", "mean": 1.23, "tensor": [[1.2, 0, 0], [0, 1.22, -0.05], [0, -0.07, 1.25]]}, {"site": "Mg", "mean": 2.04, "tensor": [[2.09, 0, 0], [0, 2.08, 0.02], [0, -0.04, 1.95]]}, {"site": "H1", "mean": 0.54, "tensor": [[0.38, 0, 0], [0, 0.64, 0.33], [0, 0.35, 0.59]]}, {"site": "H2", "mean": 0.73, "tensor": [[0.32, 0, 0], [0, 0.27, -0.26], [0, -0.14, 1.58]]}, {"site": "H3", "mean": 0.71, "tensor": [[1.26, 0.44, -0.45], [0.32, 0.43, -0.08], [-0.36, -0.1, 0.42]]}, {"site": "H4", "mean": 0.68, "tensor": [[0.33, -0.14, -0.23], [-0.11, 0.46, 0.39], [-0.15, 0.4, 1.26]]}, {"site": "H5", "mean": 0.67, "tensor": [[0.82, 0.35, 0.4], [0.32, 0.53, 0.3], [0.48, 0.39, 0.67]]}, {"site": "H6", "mean": 0.69, "tensor": [[0.84, 0.54, 0.22], [0.63, 0.84, 0.26], [0.18, 0.19, 0.39]]}, {"site": "H7", "mean": 0.69, "tensor": [[0.35, -0.33, -0.07], [-0.27, 1.35, 0.24], [-0.04, 0.18, 0.37]]}, {"site": "P", "mean": 3.26, "tensor": [[3.35, 0, 0], [0, 3.29, 0.08], [0, -0.02, 3.14]]}, {"site": "O1", "mean": -1.34, "tensor": [[-1.8, 0, 0], [0, -1.19, -0.04], [0, -0.01, -1.05]]}, {"site": "O2", "mean": -1.7, "tensor": [[-1.42, 0, 0], [0, -1.3, -0.3], [0, -0.32, -2.37]]}, {"site": "O3", "mean": -1.79, "tensor": [[-1.41, 0, 0], [0, -2.28, 0.31], [0, 0.3, -1.69]]}, {"site": "O4", "mean": -1.18, "tensor": [[-0.89, 0, 0], [0, -1.06, 0.04], [0, -0.01, -1.6]]}, {"site": "O5", "mean": -1.8, "tensor": [[-2.13, 0.41, 0.15], [0.49, -1.78, -0.28], [0.14, -0.33, -1.49]]}, {"site": "O6", "mean": -1.29, "tensor": [[-1.2, -0.05, 0.19], [-0.17, -1.65, 0.01], [0.14, 0, -1.01]]}, {"site": "O7", "mean": -1.24, "tensor": [[-1.19, -0.08, 0.25], [-0.08, -1.01, -0.05], [0.25, 0, -1.52]]}]}, "ground_state": {"method": "r²SCAN+rVV10", "program": "dft", "energy_above_hull_meV_per_atom": 0, "magnetic_order": "none"}, "notes_on_the_results": {"notes": ["Light that passes straight through the layers has indices of 1.486 and 1.490, which differ by 0.003."]}, "run_times": {"this_property": ["HSE06 single point (50 atoms, 8 k-points): 50 s on 16 vCPUs (Intel Xeon).", "HSE06 DFPT permittivity and Born charges with their ground state (50 atoms, 8 k-points, further k-points of its own for the field's response): 1.9 min on 16 vCPUs (Intel Xeon).", "Together these used 43 vCPU-minutes."]}}